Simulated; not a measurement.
{"formula": "CaCrO4", "space_group": "I4_1/amd", "property": "surface energy and band edges", "of": {"face": "(1 1 0)", "termination": "2 O, with CaCr at 0.92 Å beneath it as cut"}, "method": {"name": "r²SCAN on a slab, with HSE06 for the band edges that are marked so", "program": "dft", "known_error": "In our tests on ten faces, ionisation energies were on average 0.4 eV off in HSE06 and 0.8 in r²SCAN, and up to 1.1 and 1.7 too low (MgO), and seven faces' affinities 0.3 and 0.4 eV off on average, and up to 0.9 and 1.2; the surface energy is untested."}, "notes": ["The band edges are the crystal's own, and leave out the face's states in the gap.", "The cut breaks 12.5 Ca–O (2.38 Å) bonds per nm², for the two new faces together.", "The slab is bare and stoichiometric. A learned potential (PET-OMat) chose its cut and starting positions, from which r²SCAN relaxed it, with its middle held. A reconstruction may have been missed.", "The remaining notes are on the crystal's structure and ground state.", "In a chromate or an alkali metal's vanadate, the gap in r²SCAN can be too wide, as four were by 15 to 23% in our tests."], "values": {"surface_energy_J_per_m2": 0.54, "ionisation_energy_eV": 7.97, "electron_affinity_eV": 5.37, "ionisation_energy_hse06_eV": 8.7, "electron_affinity_hse06_eV": 5.01, "gap_at_face_eV": 2.4, "filled_surface_states_above_valence_top_eV": 0.2, "tensile_surface_stress_averaged_over_directions_N_per_m": 1.0, "outer_atoms_move_out_from_slab_middle_A": {"O": 0.04}}, "structure": {"origin_choice": 2, "cell": {"a": 7.23, "c": 6.254}, "sites": [["Ca", "4a", 0, 0.75, 0.125], ["Cr", "4b", 0, 0.25, 0.375], ["O", "16h", 0, 0.0702, 0.2154]], "relaxed_in": "r²SCAN", "starting_structure": "a measured one from the Crystallography Open Database", "slab": {"atoms": 48, "thickness_A": 20.4, "surface_cell": {"a": 5.99, "b": 5.99, "gamma": 117.1}}}, "ground_state": {"method": "r²SCAN", "program": "dft", "energy_above_hull_meV_per_atom": 0, "magnetic_order": "none"}, "run_times": {"this_property": ["The learned potential PET-OMat, first guess at the structure, which DFT may not use (12 atoms): 13 s on 4 vCPUs (Intel Xeon).", "The learned potential PET-OMat, screening and relaxations of candidate slabs, 3 runs (at most 128 atoms): from 78 s (1 face) to 8.5 min (13 faces) on 16 vCPUs (AMD EPYC), summing to 12 min.", "r²SCAN relaxation in a fixed cell, 8 runs (9 k-points, cell with vacuum): from 10 s (36 atoms, 5 steps) to 23 s (60 atoms, 5 steps) on 16 vCPUs (AMD EPYC), summing to 2.1 min.", "r²SCAN single point, 8 runs: from 11 s (12 atoms, 96 k-points) to 37 s (36 atoms, 12 k-points, cell with vacuum) on 4 vCPUs (AMD EPYC), summing to 2.9 min.", "r²SCAN single point, 7 runs (cell with vacuum): from 10 s (36 atoms, 16 k-points) to 23 s (48 atoms, 16 k-points) on 16 vCPUs (AMD EPYC), summing to 1.9 min.", "r²SCAN single point with band energies, 4 runs (cell with vacuum): from 30 s to 46 s (both of those: 60 atoms, 16 k-points, bands at 24 k-points) on 16 vCPUs (AMD EPYC), summing to 2.5 min.", "r²SCAN single point with band energies, 2 runs (12 atoms, bands at 1 k-point): 7 s (4×4×4 k-mesh) and 7 s (45 k-points) on 4 vCPUs (AMD EPYC).", "HSE06 single point (12 atoms, 4×4×4 k-mesh): 9 s on 16 vCPUs (AMD EPYC).", "HSE06 single point, 4 runs (36 atoms, cell with vacuum): from 3.9 min (4 k-points) to 7.9 min (9 k-points) on 16 vCPUs (AMD EPYC), summing to 21 min.", "Together these used 11 vCPU-hours.", "These runs were for 4 cuts of its faces together."]}}